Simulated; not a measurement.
{"formula": "SrMg2Zn2Ge2", "space_group": "R-3m", "property": "orbital make-up of the electronic states", "method": {"name": "r²SCAN, with Löwdin's projections of the states", "program": "our DFT code", "known_error": "In our tests on 61 crystals, our DFT code and VASP agreed within 0.05 eV on a centre and 1 point on a share nine times in ten, but another choice of orbitals often changes a share by 10 to 60% of itself, and typically moves a centre by 0.1 eV, or by 0.3 for an early metal's d and 0.7 for a metal's p."}, "notes": ["Our DFT code projects the states on free atoms' orbitals, made orthogonal by Löwdin's method, and our own script averages over energy, so counts and shares are approximate.", "A shell's centre is the mean energy of the middle 80% of its filled states, over all its element's atoms, and its marks are the means around their 10% and 90% points. Its count includes its share of the bonds, so a formally empty shell has one too.", "In our tests against measurement (in arXiv:1505.05245 and arXiv:2007.11150), r²SCAN put the d states of Zn and Cd 1.6 to 3.2 eV too high.", "Energies are from the Fermi level, and states are counted down to −17 eV. A shell may have gaps between its marks, so its centre is a mean and needn't be a level. Weight in a distant band can pull a mark far out, and the centre too.", "Densities of states are of both spins, and are converged to about 5%, except beside narrow peaks and in dips. Those at the Fermi level are averaged over about 0.1 eV, so beside a steep edge they take in its tail.", "The empty d shell of Sr is projected on for the shares, and not for the counts.", "The d shell of Sr is wide enough to take in part of the neighbours' states, so its weight at the Fermi level can be too high."], "caution": "Some of these results are doubtful; see the notes after them.", "values": {"filled_shells": {"Zn 3d": {"electrons_per_atom": 10.0, "centre_eV": -8.09, "lower_mark_eV": -8.3, "upper_mark_eV": -7.8}, "Ge 4s": {"electrons_per_atom": 1.7, "centre_eV": -8.85, "lower_mark_eV": -10.3, "upper_mark_eV": -4.6}, "Ge 4p": {"electrons_per_atom": 4.2, "centre_eV": -2.93, "lower_mark_eV": -5.8, "upper_mark_eV": -1.1}}, "states_at_the_fermi_level_per_eV_per_atom": 0.2, "mean_states_per_eV_per_atom_in_ranges_from_the_fermi_level": {"−1.5 to 0 eV": 0.24, "−0.3 to 0 eV": 0.21, "0 to 0.3 eV": 0.16, "0 to 1.5 eV": 0.32}, "shares_at_the_fermi_level_percent": {"Sr 4d": 28, "Ge 4p": 23, "Ge 4s": 3, "Zn 3d": 1, "the rest": 45}, "states_at_the_fermi_level_per_eV_per_atom_of_its_element": {"Sr 4d": 0.38, "Zn 3d": 0.007, "Ge 4s": 0.019, "Ge 4p": 0.16}}, "structure": {"cell": {"a": 4.456, "c": 25.21}, "sites": [["Sr", "3a", 0, 0, 0], ["Mg", "6c", 0, 0, 0.1396], ["Zn", "6c", 0, 0, 0.4456], ["Ge", "6c", 0, 0, 0.252]], "relaxed_in": "r²SCAN", "starting_structure": "a calculated one from the Alexandria database"}, "ground_state": {"method": "r²SCAN", "program": "our DFT code", "energy_above_hull_meV_per_atom": 132, "magnetic_order": "none"}, "notes_on_the_results": {"notes": ["Within 1.5 eV of the Fermi level the density of states, per eV and atom and averaged over about 0.1 eV, is highest (0.51) at +1.30 eV. Within 1.5 eV of the Fermi level it is lowest (0.16) at +0.15 eV.", "The rest of the states lies in shells that aren't named, such as most elements' outer s, or in no orbital, as between the atoms. At the Fermi level it is so large that the named shells are a poor description. Most metals' empty p shells aren't projected on, so their neighbours' counts and shares take in part of that weight."]}, "run_times": {"this_property": ["Our DFT code, r²SCAN single point with density of states, 2 runs (7 atoms, 9×9×9 k-mesh, 17×17×17 k-mesh for the density of states): 19 to 39 s each on 16 vCPUs (Intel Xeon).", "Of these, the runs added for the analysis of the shells (methods run: r²SCAN) used 10 vCPU-minutes.", "Of these, the runs added for the analysis of the Fermi level (methods run: r²SCAN) used 5.1 vCPU-minutes.", "A calculation may also rest on runs that weren't added for it."]}}